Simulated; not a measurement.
{"formula": "La3CoGa3", "space_group": "C2/m", "property": "relaxed structure and formation energy", "method": {"name": "r²SCAN", "program": "dft", "known_error": "On magnetic metals in our tests, it missed measured formation enthalpies by 0.08 eV per atom and volumes by 2% on average. Its competing phases and elements may have used any of our builds. Put on one zero, their energies agreed within 0.13 meV per atom in nine of ten, but about one magnetic run in fifty ended in another state."}, "notes": ["The hull is built from a list of measured and predicted phases of these elements, in the same method. Most of those were relaxed by a learned potential and then loosely by DFT, which in a few left the potential's cell as it was.", "In our tests the cohesive energies of 22 transition metals missed by 0.4 eV per atom on average, and a compound carries its elements' errors in proportion.", "The states at the Fermi level are averaged over about 0.1 eV.", "A label such as La1 counts that element's sites, in the structure's order.", "The formation energy is relative to double hcp La, ferromagnetic fcc Co (lower in r²SCAN than its usual form) and α-Ga.", "Our list of phases has no other structure of this formula, so none was compared.", "r²SCAN puts the magnetic metals Cr, Fe and Co too low in energy beside many of their compounds, so one that has been made can seem unstable, most of all where that element is among its competing phases. In our tests, the formation energies of CoSb, Co₂P, Zr₂Co, HfCo₂, FeGe, FeSi and Cr₃Si lay about 0.1 to 0.2 eV per atom above measured ones, but those of Pt's alloys with Cr or Fe (CrPt₃, FePt, FePt₃ and Fe₃Pt) lay about as far below.", "A non-collinear magnetic order, of which none was calculated, may be lower.", "r²SCAN can give a metal moments that are too large, or that the real one lacks, and can choose the wrong order."], "caution": "Some of these results are doubtful; see the notes after them.", "values": {"formation_energy_eV_per_atom": -0.521, "energy_above_hull_meV_per_atom": 71, "cohesive_energy_eV_per_atom": 4.1, "band_gap_eV": 0.0, "states_at_fermi_level_per_eV_per_atom": 0.58, "unenhanced_sommerfeld_coefficient_mJ_per_K2_per_mol_of_atoms": 1.36, "density_g_per_cm3": 6.65, "volume_Å3_per_atom": 24.41, "magnetic_order": "antiferromagnetic", "kind_of_order_is_decided_in_this_method": true, "net_moment_μB_per_formula_unit": 0.0, "dimensions_of_bonding": 3, "is_polar": false, "nearest_neighbours_Å": {"Co–Ga": 2.46, "Ga–Ga": 2.63, "La–Co": 2.97, "La–Ga": 3.18}, "neighbours": {"La1": "4 Co (1 at 2.97, 2 at 3.19 and 1 at 3.38 Å), 7 Ga at 3.20 to 3.46 Å and 3 La (2 at 3.61 and 1 at 3.88 Å)", "La2": "7 Ga at 3.18 to 3.34 Å and 4 La (1 at 3.65, 1 at 3.71 and 2 at 3.87 Å)", "La3": "6 Ga (5 at 3.18 and 1 at 3.29 Å), 5 La (2 at 3.61, 1 at 3.65 and 2 at 3.87 Å) and 2 Co at 3.80 Å", "Co": "4 Ga (1 at 2.46, 1 at 2.48 and 2 at 2.54 Å), 4 La (1 at 2.97, 2 at 3.19 and 1 at 3.38 Å) and 2 Co at 3.24 Å", "Ga1": "3 Co (1 at 2.46 and 2 at 2.54 Å), 1 Ga at 2.88 Å and 6 La at 3.18 to 3.46 Å", "Ga2": "2 Ga at 2.63 and 2.73 Å (112° apart) and 7 La (3 at 3.18, 2 at 3.23 and 2 at 3.24 Å)", "Ga3": "1 Co at 2.48 Å, 1 Ga at 2.73 Å (Co–Ga–Ga 133°) and 7 La at 3.18 to 3.34 Å"}, "lowest_mixture_of_other_formulas": [{"formula": "LaGa", "space_group": "Cmcm", "share_of_atoms": 0.857, "formation_energy_eV_per_atom": -0.69, "structure_is_from": "the Materials Project"}, {"formula": "Co", "share_of_atoms": 0.143}], "energy_above_that_mixture_meV_per_atom": 71}, "structure": {"cell": {"a": 10.92, "b": 4.59, "c": 14.945, "beta": 114.16}, "sites": [["La", "4i", 0.0278, 0, 0.3799], ["La", "4i", 0.0891, 0, 0.9177], ["La", "4i", 0.2727, 0, 0.2278], ["Co", "4i", 0.2532, 0, 0.5776], ["Ga", "4i", 0.3553, 0, 0.4582], ["Ga", "4i", 0.3835, 0, 0.9235], ["Ga", "4i", 0.4153, 0, 0.7516]], "relaxed_in": "r²SCAN", "before_relaxation": {"source": "a guess, made by putting other elements into a known structure and scaling its cell", "space_group": "C2/m", "cell": {"a": 11.329, "b": 4.106, "c": 15.406, "beta": 107.65}, "sites": [["La", "4i", 0.0274, 0, 0.3827], ["La", "4i", 0.1142, 0, 0.9226], ["La", "4i", 0.2389, 0, 0.2423], ["Co", "4i", 0.2734, 0, 0.6209], ["Ga", "4i", 0.354, 0, 0.4628], ["Ga", "4i", 0.389, 0, 0.9237], ["Ga", "4i", 0.4812, 0, 0.7703]]}}, "notes_on_the_results": {"notes": ["DFT reaches this structure both by itself and after a learned potential has taken the relaxation's first steps. No distortion of lower symmetry was looked for, except any that an order of spins or orbitals brings, so the crystal may be unstable against one.", "The crystal's relaxation moved far from the starting structure."]}, "run_times": {"relaxation_and_ground_state": ["The learned potential PET-OMat, first guess at the structure, which DFT may not use (14 atoms): 11 s on 4 vCPUs (AMD EPYC).", "r²SCAN single point, 2 runs (14 atoms, 36 k-points, spin-polarised): 46 to 49 s each on 4 vCPUs (AMD EPYC).", "r²SCAN single point, 32 runs: from 9 s (14 atoms, 144 k-points, light settings) to 2.1 min (14 atoms, 288 k-points, spin-polarised) on 16 vCPUs, summing to 22 min.", "r²SCAN relaxation, 8 runs (spin-polarised): from 18 s (14 atoms, 48 k-points, 3 steps) to 3.8 min (28 atoms, 60 k-points, 13 steps) on 16 vCPUs (AMD EPYC), summing to 11 min.", "r²SCAN single point with band energies (28 atoms, 150 k-points, bands at 123 k-points, spin-polarised): 4.4 min on 16 vCPUs (Intel Xeon).", "Together these used 9.9 vCPU-hours."]}}